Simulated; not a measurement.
{"formula": "BaSrSi2", "space_group": "Amm2", "property": "plasma frequency and Fermi velocity", "method": {"name": "r²SCAN", "program": "The DFT code and BoltzTraP2 26.3.1", "known_error": "In our tests on 28 metals, its plasma frequencies missed the measured ones by 13% in the median and were mostly too high, most of all in the magnets Fe and FeSn, at 1.7 and 2.6 times the measured."}, "notes": ["BoltzTraP2 interpolated the bands from 288 irreducible k-points. The sums over the Fermi surface are at 300 K, without spin–orbit coupling. The plasma frequency is Drude's, unscreened. All electrons are taken to have one mean free path λ, which isn't calculated. Correlations that make electrons heavier are left out."], "caution": "The crystal's structure or ground state is in some doubt; see the notes after the results.", "values": {"plasma_frequency_eV": 2.04, "rms_fermi_velocity_1e5_m_per_s": 4.19, "resistivity_times_mean_free_path_1e-16_ohm_m2": 54.2, "lowest_plasma_frequency_eV": 1.09, "highest_plasma_frequency_eV": 2.81, "resistivity_times_mean_free_path_along_best_axis_1e-16_ohm_m2": 34.4, "resistivity_times_mean_free_path_along_worst_axis_1e-16_ohm_m2": 118}, "structure": {"cell": {"a": 4.099, "b": 4.933, "c": 11.8}, "sites": [["Ba", "2a", 0, 0, 0], ["Sr", "2b", 0.5, 0, 0.2758], ["Si", "2a", 0, 0, 0.7056], ["Si", "2b", 0.5, 0, 0.5855]], "relaxed_in": "r²SCAN", "starting_structure": "a calculated one from the Open Quantum Materials Database"}, "ground_state": {"method": "r²SCAN", "program": "dft", "energy_above_hull_meV_per_atom": 12, "magnetic_order": "none"}, "notes_on_the_results": {"notes": ["The plasma frequency is 2.81 eV along a, 1.86 along b and 1.09 along c, with a root mean square of 2.04. On their own k-mesh, these sums have 0.27 states per eV and atom at the Fermi level.", "The resistivity times λ is 34.4 × 10⁻¹⁶ Ω m² along a, 56.0 along b and 118 along c, with a harmonic mean of 54.2.", "The remaining notes are on the crystal's structure and ground state.", "Another structure of this formula, one from our own calculations in space group Pmmn, lies 11 meV per atom below the crystal."]}, "run_times": {"this_property": ["r²SCAN single point with band energies, 3 runs (4 atoms, 384 k-points): from 14 s (bands at 116 k-points) to 27 s (bands at 320 k-points) on 4 vCPUs (AMD EPYC), summing to 64 s.", "BoltzTraP2, band interpolation and Boltzmann transport, 2 runs (4 atoms, 3 bands): 4 s (116 irreducible k-points) and 4 s (288 irreducible k-points) on 4 vCPUs (AMD EPYC).", "Together these used 4.8 vCPU-minutes."]}}